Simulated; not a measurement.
{"formula": "La3Co", "space_group": "Pnma", "property": "magnetic moments under pressure", "method": {"name": "r²SCAN, from cells of slightly less and more volume with the shape and atoms relaxed, at 0 K", "program": "dft", "known_error": "In our tests of r²SCAN on three strongly magnetic metals, the net moment's fall with pressure was within 12% of the measured one in two of them, but three times too small in YFe₂, and in 29 crystals whose d ln m/d ln V was 1 or more, another meta-GGA found no magnetic order in half, and typically differed by a factor of two in the rest."}, "notes": ["The remaining notes are on the crystal's structure and ground state.", "r²SCAN puts the magnetic metals Cr, Fe and Co too low in energy beside many of their compounds, so one that has been made can seem unstable, most of all where that element is among its competing phases."], "caution": "The crystal's structure or ground state is in some doubt; see the notes after the results.", "structure": {"cell": {"a": 7.027, "b": 10.043, "c": 6.788}, "sites": [["La", "4c", 0.0777, 0.25, 0.1294], ["La", "8d", 0.1451, 0.0681, 0.672], ["Co", "4c", 0.3658, 0.25, 0.9526]], "relaxed_in": "r²SCAN", "starting_structure": "a calculated one from the Materials Project"}, "values": {"log_moment_slope_with_log_volume": 5.78, "hydrostatic_bulk_modulus_GPa": 30.5}, "ground_state": {"method": "r²SCAN", "program": "dft", "energy_above_hull_meV_per_atom": 29, "magnetic_order": "ferromagnetic"}, "notes_on_the_results": {"notes": ["With 2% less and more volume (steps of 0.02 in ln V), and the shape and atoms relaxed, in the same magnetic order, the pressure changes by +0.62 and −0.60 GPa, which is a bulk modulus of 30.5 GPa. Each 1% of volume changes a by 0.35%, b by 0.47% and c by 0.18%.", "The integral of the spin density's size, which is 0.24 μB per atom, changes by −12.52% when squeezed and by +10.61% when stretched, so d ln m/d ln V is 5.78. The net moment changes by −0.034 and +0.021 μB per formula unit.", "The remaining notes are on the crystal's structure and ground state.", "DFT often gives a metal weak moments that the real one lacks, so this one's may not be real."]}, "run_times": {"this_property": ["r²SCAN relaxation in a fixed cell, 8 runs (16 atoms, 200 k-points, spin-polarised): from 95 s (1 step) to 4.8 min (5 steps) on 16 vCPUs (AMD EPYC), summing to 24 min."]}}